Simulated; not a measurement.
{"series": "Core levels of the products of the adsorption of SiCl4 on bare HfO₂", "what_changes": "its form and face", "about": "These values are gathered from the members' own records, and the series may have further members that aren't given here. A pair of members is compared in the methods that have both. The methods disagree on it if two put it in opposite orders, each by more than any stated margin, and it's otherwise too close to tell if one is within that margin. Signs are counted likewise. A percentage is null where the mean size is within the margin. Agreement between methods doesn't show that they're right.", "quantities": [{"quantity": "Si 2p3/2 binding energy from the clean face's vacuum level, in eV", "methods_and_checks": ["Plane-wave PAW DFT in VASP 6.6.1, as the difference of total energies with and without a core hole, corrected on a surface for the hole's periodic images. Each functional takes the same structure, which r²SCAN+rVV10 in our DFT code relaxed, mostly from a learned potential's proposal. Each element's binding energies are tied to one measured line, so the functionals' agreement on their size shows little, and it's their changes between members that test them. The runs have a frozen core, and on our test molecules r²SCAN's 2p shifts of Al, Si, P and S were on average 6 to 7% larger than all-electron PySCF's, by up to 0.6 eV, and some metals' were off by as large a share or more. A small shift whose initial- and final-state parts nearly cancel can be off by a larger one. A member with unlike atoms of an element gives the sort that its note names. Unless the quantity names an element, that atom can be of another element from one member to the next, as the one that binds comes first. Outside metals each face has its own zero, its vacuum level, so a change of binding energy between faces includes that of their potentials, and spectra wouldn't show it as it stands. Members can differ in their site and coverage, and their own records have the known errors."], "members": [{"member": "bare monoclinic HfO₂(-111)", "note": "2p3/2 of Si in Cl3Si, bonded to 3 Cl, and to O of the surface; its sort is unchecked against measurements", "r²SCAN": 109.03, "HSE06": 109.13, "PBEsol": 108.78}, {"member": "bare monoclinic HfO₂(001)", "note": "2p3/2 of Si in Cl3Si, bonded to 3 Cl, and to O of the surface; its own record has a doubt; its sort is unchecked against measurements", "r²SCAN": 109.13, "HSE06": 109.21, "PBEsol": 108.91}], "agreement": {"margin": 0.1, "all methods": {"on_each_member's_sign": {"agree": 2, "disagree": 0}, "on_each_pair's_order": {"agree": 0, "disagree": 0, "too_close_to_tell": 1}}, "HSE06 against r²SCAN": {"on_each_member's_sign": {"agree": 2, "disagree": 0}, "on_each_pair's_order": {"agree": 0, "disagree": 0, "too_close_to_tell": 1}, "mean_difference": 0.09, "mean_absolute_difference_as_percent_of_the_mean_size": 0.1, "mean_absolute_difference_in_changes_between_members_as_percent_of_their_mean_size": null}, "PBEsol against r²SCAN": {"on_each_member's_sign": {"agree": 2, "disagree": 0}, "on_each_pair's_order": {"agree": 0, "disagree": 0, "too_close_to_tell": 1}, "mean_difference": -0.235, "mean_absolute_difference_as_percent_of_the_mean_size": 0.2, "mean_absolute_difference_in_changes_between_members_as_percent_of_their_mean_size": null}}}, {"quantity": "shift from free SiCl4's Si bonded to 4 Cl, in eV", "methods_and_checks": ["Plane-wave PAW DFT in VASP 6.6.1, as the difference of total energies with and without a core hole, corrected on a surface for the hole's periodic images. Each functional takes the same structure, which r²SCAN+rVV10 in our DFT code relaxed, mostly from a learned potential's proposal. Each element's binding energies are tied to one measured line, so the functionals' agreement on their size shows little, and it's their changes between members that test them. The runs have a frozen core, and on our test molecules r²SCAN's 2p shifts of Al, Si, P and S were on average 6 to 7% larger than all-electron PySCF's, by up to 0.6 eV, and some metals' were off by as large a share or more. A small shift whose initial- and final-state parts nearly cancel can be off by a larger one. A member with unlike atoms of an element gives the sort that its note names. Unless the quantity names an element, that atom can be of another element from one member to the next, as the one that binds comes first. Outside metals each face has its own zero, its vacuum level, so a change of binding energy between faces includes that of their potentials, and spectra wouldn't show it as it stands. Members can differ in their site and coverage, and their own records have the known errors."], "members": [{"member": "bare monoclinic HfO₂(-111)", "note": "2p3/2 of Si in Cl3Si, bonded to 3 Cl, and to O of the surface; counted from free SiCl4's Si bonded to 4 Cl; its sort is unchecked against measurements", "r²SCAN": -1.17, "HSE06": -1.15, "PBEsol": -1.2}, {"member": "bare monoclinic HfO₂(001)", "note": "2p3/2 of Si in Cl3Si, bonded to 3 Cl, and to O of the surface; counted from free SiCl4's Si bonded to 4 Cl; its own record has a doubt; its sort is unchecked against measurements", "r²SCAN": -1.07, "HSE06": -1.07, "PBEsol": -1.08}], "agreement": {"margin": 0.1, "all methods": {"on_each_member's_sign": {"agree": 2, "disagree": 0}, "on_each_pair's_order": {"agree": 0, "disagree": 0, "too_close_to_tell": 1}}, "HSE06 against r²SCAN": {"on_each_member's_sign": {"agree": 2, "disagree": 0}, "on_each_pair's_order": {"agree": 0, "disagree": 0, "too_close_to_tell": 1}, "mean_difference": 0.01, "mean_absolute_difference_as_percent_of_the_mean_size": 0.9, "mean_absolute_difference_in_changes_between_members_as_percent_of_their_mean_size": null}, "PBEsol against r²SCAN": {"on_each_member's_sign": {"agree": 2, "disagree": 0}, "on_each_pair's_order": {"agree": 0, "disagree": 0, "too_close_to_tell": 1}, "mean_difference": -0.02, "mean_absolute_difference_as_percent_of_the_mean_size": 1.8, "mean_absolute_difference_in_changes_between_members_as_percent_of_their_mean_size": null}}}, {"quantity": "Cl 2p3/2 binding energy from the clean face's vacuum level, in eV", "methods_and_checks": ["Plane-wave PAW DFT in VASP 6.6.1, as the difference of total energies with and without a core hole, corrected on a surface for the hole's periodic images. Each functional takes the same structure, which r²SCAN+rVV10 in our DFT code relaxed, mostly from a learned potential's proposal. Each element's binding energies are tied to one measured line, so the functionals' agreement on their size shows little, and it's their changes between members that test them. The runs have a frozen core, and on our test molecules r²SCAN's 2p shifts of Al, Si, P and S were on average 6 to 7% larger than all-electron PySCF's, by up to 0.6 eV, and some metals' were off by as large a share or more. A small shift whose initial- and final-state parts nearly cancel can be off by a larger one. A member with unlike atoms of an element gives the sort that its note names. Unless the quantity names an element, that atom can be of another element from one member to the next, as the one that binds comes first. Outside metals each face has its own zero, its vacuum level, so a change of binding energy between faces includes that of their potentials, and spectra wouldn't show it as it stands. Members can differ in their site and coverage, and their own records have the known errors."], "members": [{"member": "bare monoclinic HfO₂(-111)", "note": "2p3/2 of Cl, bonded to 2 Hf of the surface; its sort is unchecked against measurements", "r²SCAN": 203.48, "HSE06": 203.48, "PBEsol": 203.54}, {"member": "bare monoclinic HfO₂(001)", "note": "2p3/2 of Cl, bonded to 2 Hf of the surface; its own record has a doubt; its sort is unchecked against measurements", "r²SCAN": 204.72, "HSE06": 204.73, "PBEsol": 204.72}], "agreement": {"margin": 0.1, "all methods": {"on_each_member's_sign": {"agree": 2, "disagree": 0}, "on_each_pair's_order": {"agree": 1, "disagree": 0}}, "HSE06 against r²SCAN": {"on_each_member's_sign": {"agree": 2, "disagree": 0}, "on_each_pair's_order": {"agree": 1, "disagree": 0}, "mean_difference": 0.005, "mean_absolute_difference_as_percent_of_the_mean_size": 0.0, "mean_absolute_difference_in_changes_between_members_as_percent_of_their_mean_size": 0.8}, "PBEsol against r²SCAN": {"on_each_member's_sign": {"agree": 2, "disagree": 0}, "on_each_pair's_order": {"agree": 1, "disagree": 0}, "mean_difference": 0.03, "mean_absolute_difference_as_percent_of_the_mean_size": 0.0, "mean_absolute_difference_in_changes_between_members_as_percent_of_their_mean_size": 4.8}}}, {"quantity": "shift from free SiCl4's Cl bonded to Si, in eV", "methods_and_checks": ["Plane-wave PAW DFT in VASP 6.6.1, as the difference of total energies with and without a core hole, corrected on a surface for the hole's periodic images. Each functional takes the same structure, which r²SCAN+rVV10 in our DFT code relaxed, mostly from a learned potential's proposal. Each element's binding energies are tied to one measured line, so the functionals' agreement on their size shows little, and it's their changes between members that test them. The runs have a frozen core, and on our test molecules r²SCAN's 2p shifts of Al, Si, P and S were on average 6 to 7% larger than all-electron PySCF's, by up to 0.6 eV, and some metals' were off by as large a share or more. A small shift whose initial- and final-state parts nearly cancel can be off by a larger one. A member with unlike atoms of an element gives the sort that its note names. Unless the quantity names an element, that atom can be of another element from one member to the next, as the one that binds comes first. Outside metals each face has its own zero, its vacuum level, so a change of binding energy between faces includes that of their potentials, and spectra wouldn't show it as it stands. Members can differ in their site and coverage, and their own records have the known errors."], "members": [{"member": "bare monoclinic HfO₂(-111)", "note": "2p3/2 of Cl, bonded to 2 Hf of the surface; counted from free SiCl4's Cl bonded to Si; its sort is unchecked against measurements", "r²SCAN": -3.23, "HSE06": -3.24, "PBEsol": -3.15}, {"member": "bare monoclinic HfO₂(001)", "note": "2p3/2 of Cl, bonded to 2 Hf of the surface; counted from free SiCl4's Cl bonded to Si; its own record has a doubt; its sort is unchecked against measurements", "r²SCAN": -1.99, "HSE06": -1.99, "PBEsol": -1.98}], "agreement": {"margin": 0.1, "all methods": {"on_each_member's_sign": {"agree": 2, "disagree": 0}, "on_each_pair's_order": {"agree": 1, "disagree": 0}}, "HSE06 against r²SCAN": {"on_each_member's_sign": {"agree": 2, "disagree": 0}, "on_each_pair's_order": {"agree": 1, "disagree": 0}, "mean_difference": -0.005, "mean_absolute_difference_as_percent_of_the_mean_size": 0.2, "mean_absolute_difference_in_changes_between_members_as_percent_of_their_mean_size": 0.8}, "PBEsol against r²SCAN": {"on_each_member's_sign": {"agree": 2, "disagree": 0}, "on_each_pair's_order": {"agree": 1, "disagree": 0}, "mean_difference": 0.045, "mean_absolute_difference_as_percent_of_the_mean_size": 1.7, "mean_absolute_difference_in_changes_between_members_as_percent_of_their_mean_size": 5.6}}}, {"quantity": "shift from the substrate's own line, of a surface atom that the species has changed, in eV", "methods_and_checks": ["Plane-wave PAW DFT in VASP 6.6.1, as the difference of total energies with and without a core hole, corrected on a surface for the hole's periodic images. Each functional takes the same structure, which r²SCAN+rVV10 in our DFT code relaxed, mostly from a learned potential's proposal. Each element's binding energies are tied to one measured line, so the functionals' agreement on their size shows little, and it's their changes between members that test them. The runs have a frozen core, and on our test molecules r²SCAN's 2p shifts of Al, Si, P and S were on average 6 to 7% larger than all-electron PySCF's, by up to 0.6 eV, and some metals' were off by as large a share or more. A small shift whose initial- and final-state parts nearly cancel can be off by a larger one. A member with unlike atoms of an element gives the sort that its note names. Unless the quantity names an element, that atom can be of another element from one member to the next, as the one that binds comes first. Outside metals each face has its own zero, its vacuum level, so a change of binding energy between faces includes that of their potentials, and spectra wouldn't show it as it stands. Members can differ in their site and coverage, and their own records have the known errors."], "members": [{"member": "bare monoclinic HfO₂(-111)", "note": "4f7/2 of surface Hf bonded to 6 O, and to Cl of the species; its sort is unchecked against measurements", "r²SCAN": 0.13, "HSE06": 0.13, "PBEsol": 0.11}, {"member": "bare monoclinic HfO₂(001)", "note": "4f7/2 of surface Hf bonded to 5 O, and to Cl of the species; its own record has a doubt; its sort is unchecked against measurements", "r²SCAN": -0.17, "HSE06": -0.18, "PBEsol": -0.15}], "agreement": {"margin": 0.1, "all methods": {"on_each_member's_sign": {"agree": 2, "disagree": 0}, "on_each_pair's_order": {"agree": 1, "disagree": 0}}, "HSE06 against r²SCAN": {"on_each_member's_sign": {"agree": 2, "disagree": 0}, "on_each_pair's_order": {"agree": 1, "disagree": 0}, "mean_difference": -0.005, "mean_absolute_difference_as_percent_of_the_mean_size": 3.3, "mean_absolute_difference_in_changes_between_members_as_percent_of_their_mean_size": 3.3}, "PBEsol against r²SCAN": {"on_each_member's_sign": {"agree": 2, "disagree": 0}, "on_each_pair's_order": {"agree": 1, "disagree": 0}, "mean_difference": 0.0, "mean_absolute_difference_as_percent_of_the_mean_size": 13.3, "mean_absolute_difference_in_changes_between_members_as_percent_of_their_mean_size": 13.3}}}]}